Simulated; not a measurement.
{"formula": "Hf6VRh5", "space_group": "Pmmn", "property": "relaxed structure and formation energy", "method": {"name": "r²SCAN", "program": "dft", "known_error": "On magnetic metals in our tests, it missed measured formation enthalpies by 0.08 eV per atom and volumes by 2% on average. Its competing phases and elements may have used any of our builds. Put on one zero, their energies agreed within 0.13 meV per atom in nine of ten, but about one magnetic run in fifty ended in another state."}, "notes": ["A learned potential took the relaxation's first steps, and DFT finished it. No distortion of lower symmetry was looked for, except any that an order of spins or orbitals brings, so the crystal may be unstable against one.", "The values with spin–orbit coupling rest on a further run, with no atom moved and the spins started along c. All the others leave it out.", "The hull is built from a list of measured and predicted phases of these elements, in the same method. Most of those were relaxed by a learned potential and then loosely by DFT, which in a few left the potential's cell as it was.", "In our tests the cohesive energies of 22 transition metals missed by 0.4 eV per atom on average, and a compound carries its elements' errors in proportion.", "The states at the Fermi level are averaged over about 0.1 eV.", "A label such as Hf1 counts that element's sites, in the structure's order.", "The formation energy is relative to hcp Hf, bcc V and fcc Rh.", "Our list of phases has no other structure of this formula, so none was compared.", "r²SCAN can give a metal moments that are too large, or that the real one lacks, and can choose the wrong order."], "values": {"formation_energy_eV_per_atom": -0.754, "energy_above_hull_meV_per_atom": 46, "cohesive_energy_eV_per_atom": 6.59, "band_gap_eV": 0.0, "states_at_fermi_level_per_eV_per_atom": 0.47, "unenhanced_sommerfeld_coefficient_mJ_per_K2_per_mol_of_atoms": 1.11, "density_g_per_cm3": 12.92, "volume_Å3_per_atom": 17.53, "magnetic_order": "ferromagnetic", "kind_of_order_is_decided_in_this_method": true, "net_moment_μB_per_formula_unit": 2.61, "formation_energy_with_spin_orbit_eV_per_atom": -0.761, "band_gap_with_spin_orbit_eV": 0.0, "states_at_fermi_level_with_spin_orbit_per_eV_per_atom": 0.48, "dimensions_of_bonding": 3, "is_polar": false, "nearest_neighbours_Å": {"Hf–Rh": 2.65, "Hf–V": 2.84}, "neighbours": {"Hf1": "7 Rh at 2.68 to 3.04 Å, 1 V at 2.87 Å and 6 Hf (3 at 3.22, 1 at 3.24 and 2 at 3.36 Å)", "Hf2": "6 Rh at 2.74 to 3.11 Å, 2 V at 2.84 Å and 6 Hf (1 at 3.10, 2 at 3.25 and 3 at 3.36 Å)", "Hf3": "7 Rh at 2.65 to 3.07 Å, 1 V at 2.93 Å and 6 Hf at 3.11 to 3.35 Å", "V": "8 Hf (4 at 2.84, 2 at 2.87 and 2 at 2.93 Å) and 6 Rh (2 at 3.09, 2 at 3.20 and 2 at 3.24 Å)", "Rh1 and Rh2": "8 Hf at 2.65 to 3.11 Å and 4 Rh at 3.15 to 3.28 Å", "Rh3 and Rh5": "8 Hf at 2.68 to 3.07 Å, 2 Rh at 3.15 to 3.25 Å and 2 V at 3.09 to 3.24 Å", "Rh4": "8 Hf (2 at 2.74, 4 at 2.84 and 2 at 3.02 Å), 4 Rh (2 at 3.17 and 2 at 3.28 Å) and 2 V at 3.20 Å"}, "lowest_mixture_of_other_formulas": [{"formula": "HfRh", "space_group": "Cmcm", "share_of_atoms": 0.667, "formation_energy_eV_per_atom": -0.946, "structure_is_by_analogy": true}, {"formula": "Hf2Rh", "space_group": "Fd-3m", "share_of_atoms": 0.167, "formation_energy_eV_per_atom": -0.639, "structure_is_from": "the Materials Project"}, {"formula": "Hf2V3Rh", "space_group": "R-3m", "share_of_atoms": 0.167, "formation_energy_eV_per_atom": -0.376, "structure_is_from": "Alexandria"}], "energy_above_that_mixture_meV_per_atom": 46}, "structure": {"origin_choice": 2, "cell": {"a": 4.563, "b": 6.463, "c": 14.269}, "sites": [["Hf", "4e", 0.25, 0.0009, 0.0798], ["Hf", "4e", 0.25, 0.0102, 0.7477], ["Hf", "4e", 0.25, 0.5094, 0.4148], ["V", "2a", 0.25, 0.25, 0.2466], ["Rh", "2a", 0.25, 0.25, 0.5585], ["Rh", "2a", 0.25, 0.25, 0.9223], ["Rh", "2b", 0.25, 0.75, 0.2297], ["Rh", "2b", 0.25, 0.75, 0.596], ["Rh", "2b", 0.25, 0.75, 0.8997]], "relaxed_in": "r²SCAN", "before_relaxation": {"source": "a calculated one from the Alexandria database", "space_group": "Immm", "cell": {"a": 4.588, "b": 6.6, "c": 13.754}, "sites": [["Hf", "4g", 0, 0.2465, 0], ["Hf", "8l", 0, 0.2518, 0.3347], ["V", "2b", 0, 0.5, 0.5], ["Rh", "2c", 0.5, 0.5, 0], ["Rh", "4i", 0, 0, 0.1666], ["Rh", "4j", 0.5, 0, 0.331]]}}, "notes_on_the_results": {"notes": ["The crystal's relaxation began in space group Immm with 12 atoms in the primitive cell, and didn't keep that symmetry."]}, "run_times": {"relaxation_and_ground_state": ["The learned potential PET-OMat, first guess at the structure, which DFT may not use (12 atoms): 11 s on 4 vCPUs (AMD EPYC).", "r²SCAN single point, 3 runs (12 atoms): from 16 s (160 k-points, light settings) to 47 s (48 k-points, spin-polarised) on 4 vCPUs (Intel Xeon), summing to 93 s.", "r²SCAN single point, 14 runs (spin-polarised): from 16 s (12 atoms, 240 k-points, light settings) to 5.3 min (48 atoms, 120 k-points) on 16 vCPUs (Intel Xeon), summing to 18 min.", "r²SCAN relaxation, 6 runs: from 17 s (12 atoms, 200 k-points, 6 steps) to 19 min (48 atoms, 120 k-points, spin-polarised, 11 steps) on 16 vCPUs (Intel Xeon), summing to 31 min.", "r²SCAN single point with band energies (24 atoms, 216 k-points, bands at 128 k-points, spin-polarised): 2.3 min on 16 vCPUs (Intel Xeon).", "r²SCAN single point with density of states (24 atoms, 64 k-points, 512-point k-mesh for the density of states, spin-polarised): 2.1 min on 16 vCPUs (Intel Xeon).", "r²SCAN+SOC single point with density of states (24 atoms, 64 k-points, 512-point k-mesh for the density of states): 5.0 min on 16 vCPUs (Intel Xeon).", "Together these used 16 vCPU-hours."]}}